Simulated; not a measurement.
{"formula": "Ca3Ga2Ge2", "space_group": "C2/m", "property": "Bader charges", "method": {"name": "r²SCAN, with Bader's analysis of the density", "program": "our DFT code", "known_error": "In our tests on over 100 crystals, our DFT code's and VASP's mean charges of an element differed by 0.01 e in the median, and by about 0.3 e at most, in perchlorates, where our DFT code's match a calculation with all the electrons."}, "notes": ["A Bader charge is not an oxidation state: in a salt it's usually smaller, and in an alloy it also counts how the atoms share the space.", "Our own script averages the atoms' charges, and gives any maximum of the density on a bond between two like atoms of a non-metal or metalloid to those atoms.", "Electrons between the atoms, as in an electride, count as an atom's unless the density has a maximum there."], "caution": "The crystal's structure or ground state is in some doubt; see the notes after the results.", "structure": {"cell": {"a": 10.997, "b": 4.342, "c": 7.799, "beta": 115.15}, "sites": [["Ca", "2a", 0, 0, 0], ["Ca", "4i", 0.1792, 0, 0.6315], ["Ga", "4i", 0.3089, 0, 0.0651], ["Ge", "4i", 0.4714, 0, 0.6515]], "relaxed_in": "r²SCAN", "starting_structure": "a calculated one from the Alexandria database"}, "values": {"mean_charges_e": {"Ca": 1.37, "Ga": -0.73, "Ge": -1.33}, "mean_basin_volumes_Å3": {"Ca": 15.2, "Ga": 26.5, "Ge": 35.1}}, "ground_state": {"method": "r²SCAN", "program": "our DFT code", "energy_above_hull_meV_per_atom": 57, "magnetic_order": "none"}, "notes_on_the_results": {"notes": ["The remaining notes are on the crystal's structure and ground state.", "The crystal lies 57 meV per atom above another structure of this formula, one built by analogy with a form of Ca₃Al₂Ge₂, in space group Immm."]}, "run_times": {"this_property": ["Our DFT code, r²SCAN single point with Bader charges (7 atoms, 525 k-points): 10 s on 16 vCPUs (AMD EPYC)."]}}